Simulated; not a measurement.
{"formula": "SrPdCuGa2", "space_group": "I-4m2", "property": "relaxed structure and formation energy", "method": {"name": "r²SCAN", "program": "dft", "known_error": "On alloys and other crystals with few anions or none in our tests, it missed measured formation enthalpies by 0.05 eV per atom and volumes by 1.5% on average. Its competing phases and elements may have used any of our builds. Put on one zero, their energies agreed within 0.13 meV per atom in nine of ten, but about one magnetic run in fifty ended in another state."}, "notes": ["A learned potential took the relaxation's first steps, and DFT finished it. No distortion of lower symmetry was looked for, except any that an order of spins or orbitals brings, so the crystal may be unstable against one.", "The hull is built from a list of measured and predicted phases of these elements, in the same method. Most of those were relaxed by a learned potential and then loosely by DFT, which in a few left the potential's cell as it was.", "In our tests the cohesive energies of 22 transition metals missed by 0.4 eV per atom on average, and a compound carries its elements' errors in proportion.", "The states at the Fermi level are averaged over about 0.1 eV.", "The formation energy is relative to fcc Sr (ferromagnetic in r²SCAN, unlike the real metal; the moments lower that metal by about 8 meV per Sr atom), fcc Pd (ferromagnetic in r²SCAN, unlike the real metal; the moments lower that metal by about 10 meV per Pd atom), fcc Cu and α-Ga.", "Our list of phases has no other structure of this formula, so none was compared."], "structure": {"cell": {"a": 4.45, "c": 9.943}, "sites": [["Sr", "2a", 0, 0, 0], ["Pd", "2c", 0, 0.5, 0.25], ["Cu", "2d", 0, 0.5, 0.75], ["Ga", "4e", 0, 0, 0.364]], "relaxed_in": "r²SCAN", "before_relaxation": {"source": "a calculated one from the Alexandria database", "space_group": "I-4m2", "cell": {"a": 4.509, "c": 9.996}, "sites": [["Sr", "2a", 0, 0, 0], ["Pd", "2c", 0, 0.5, 0.25], ["Cu", "2d", 0, 0.5, 0.75], ["Ga", "4e", 0, 0, 0.3642]]}}, "values": {"formation_energy_eV_per_atom": -0.52, "energy_above_hull_meV_per_atom": 46, "cohesive_energy_eV_per_atom": 3.61, "band_gap_eV": 0.0, "states_at_fermi_level_per_eV_per_atom": 0.39, "unenhanced_sommerfeld_coefficient_mJ_per_K2_per_mol_of_atoms": 0.93, "density_g_per_cm3": 6.7, "volume_Å3_per_atom": 19.69, "magnetic_order": "none", "dimensions_of_bonding": 3, "is_polar": false, "nearest_neighbours_Å": {"Cu–Ga": 2.5, "Pd–Ga": 2.5, "Sr–Pd": 3.34}, "neighbours": {"Sr": "4 Pd at 3.34 Å, 4 Cu at 3.34 Å and 10 Ga (8 at 3.42 and 2 at 3.62 Å)", "Pd": "4 Ga at 2.50 Å, 4 Cu at 3.15 Å and 4 Sr at 3.34 Å", "Cu": "4 Ga at 2.50 Å, 4 Pd at 3.15 Å and 4 Sr at 3.34 Å", "Ga": "2 Pd at 2.50 Å, 2 Cu at 2.50 Å, 1 Ga at 2.70 Å and 5 Sr (4 at 3.42 and 1 at 3.62 Å)"}, "lowest_mixture_of_other_formulas": [{"formula": "SrGa2", "space_group": "P6/mmm", "share_of_atoms": 0.4, "formation_energy_eV_per_atom": -0.602, "structure_is_from": "the Materials Project"}, {"formula": "SrPd3Ga2", "space_group": "P6/mmm", "share_of_atoms": 0.4, "formation_energy_eV_per_atom": -0.812, "structure_is_from": "OQMD"}, {"formula": "Cu", "share_of_atoms": 0.2}], "energy_above_that_mixture_meV_per_atom": 46}, "notes_on_the_results": {"notes": ["No lower state came from starting with parallel spins."]}, "run_times": {"relaxation_and_ground_state": ["The learned potential PET-MAD, first guess at the structure, which DFT may not use (5 atoms): 10 s on 4 vCPUs (AMD EPYC).", "r²SCAN single point, 5 runs (5 atoms): from 8 s (5×5×5 k-mesh, spin-polarised) to 17 s (864 k-points) on 4 vCPUs, summing to 56 s.", "r²SCAN relaxation (5 atoms, 400 k-points, 5 steps): 32 s on 4 vCPUs (Intel Xeon).", "r²SCAN single point with band energies (5 atoms, 512 k-points, bands at 199 k-points): 61 s on 4 vCPUs (Intel Xeon).", "Together these used 11 vCPU-minutes."]}}